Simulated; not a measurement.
{"material": "amorphous Si₆₉Ca₃₁ oxynitride with 50% N", "nominal_atomic_percent": {"Ca": 13.18, "N": 28.74, "O": 28.74, "Si": 29.34}, "how_its_cells_were_made": "The learned potential PET-MAD-S 1.6 cooled 6 melts of about 100 atoms (starting temperature 3600 to 4100 K) at 78 to 90 K/ps, with its pressure corrected to DFT's, to 45% of their starting temperature, and then to 300 K in a few ps. VASP, in r²SCAN+rVV10 without spin, then relaxed each glass's atoms and volume at 0 K. Springs kept the hot anions from pairing. So fast a quench leaves more disorder than a real glass has, and the composition may really crystallise or unmix.", "cell": "Number 4 of 6. One cell's values scatter about the glass's.", "atoms_in_the_cell": {"Ca": 13, "N": 30, "O": 28, "Si": 30}, "structure": {"method": "A learned potential's quench, last relaxed in r²SCAN+rVV10 by our DFT code.", "cubic_cell_side_angstrom": 10.83, "positions_angstrom": {"Ca": [[8.84, 8.05, 0.43], [6.07, 4.17, 5.69], [6.64, 8.57, 5.31], [2.84, 4.73, 1.31], [2.22, 7.47, 6.96], [2.65, 4.06, 6.9], [0.79, 3.05, 9.39], [10.24, 9.52, 8.11], [9.64, 1.09, 4.64], [2.89, 8.54, 1.71], [3.57, 1.16, 0.41], [7.42, 3.17, 2.33], [5.62, 6.65, 1.25]], "N": [[1.2, 9.19, 3.13], [0.81, 0.42, 9.11], [9.78, 10.1, 10.7], [6.82, 8.36, 10.09], [3.3, 2.42, 2.49], [5.4, 2.5, 10.14], [5.19, 8.72, 7.62], [3.03, 10.38, 7.55], [4.59, 10.16, 10.08], [7.08, 0.26, 5.56], [6.77, 6.9, 7.7], [10.06, 4.38, 0.69], [2.81, 6.76, 10.7], [9.56, 3.12, 3.32], [3.83, 6.1, 8.02], [0.29, 8.22, 5.79], [9.42, 6.56, 7.08], [7.36, 4.4, 0.26], [10.45, 5.47, 4.82], [9.66, 10.69, 2.65], [7.25, 10.33, 1.16], [9.04, 5.9, 9.39], [7.08, 7.77, 2.77], [0.6, 7.48, 8.75], [5.59, 0.66, 7.97], [1.37, 0.32, 1.13], [5.08, 6.62, 5.53], [5.87, 2.18, 3.83], [7.78, 5.08, 4.09], [2.38, 5.94, 5.05]], "O": [[1.4, 10.61, 5.56], [1.01, 5.54, 2.54], [3.29, 1.64, 9.02], [0.93, 2.91, 1.69], [4.4, 4.39, 4.16], [8.17, 1.55, 7.65], [2.64, 4.27, 9.82], [1.51, 3.56, 4.21], [8.71, 7.55, 4.73], [5.28, 3.92, 1.73], [5.82, 10.1, 3.61], [9.31, 6.5, 2.28], [4.21, 0.44, 5.18], [2.95, 8.86, 5.22], [0.58, 4.85, 8.0], [1.57, 2.12, 7.23], [4.93, 5.27, 10.43], [0.94, 1.12, 3.59], [9.15, 3.25, 5.98], [1.54, 9.04, 10.63], [4.78, 3.19, 7.36], [9.28, 3.3, 9.08], [5.22, 8.94, 1.41], [0.16, 6.96, 0.5], [3.95, 6.58, 2.83], [9.13, 1.86, 0.97], [7.56, 4.38, 7.55], [7.72, 9.68, 7.76]], "Si": [[1.74, 2.4, 3.06], [8.81, 4.46, 10.3], [6.71, 8.46, 8.44], [10.57, 5.8, 1.54], [2.08, 0.89, 8.14], [1.36, 7.48, 10.25], [10.13, 2.96, 1.74], [3.5, 5.65, 9.6], [8.14, 6.64, 3.46], [0.64, 10.47, 10.61], [4.66, 3.11, 3.12], [5.06, 6.92, 7.21], [1.18, 5.18, 4.21], [8.96, 0.11, 1.13], [7.07, 0.37, 7.21], [8.62, 3.1, 7.56], [8.09, 5.93, 7.92], [9.23, 4.27, 4.54], [0.56, 10.64, 2.53], [5.78, 3.9, 0.02], [3.02, 10.4, 5.85], [10.52, 6.13, 8.35], [1.28, 9.1, 4.76], [5.76, 0.66, 4.57], [6.54, 9.32, 2.39], [5.96, 9.61, 0.01], [4.54, 10.16, 8.38], [4.87, 2.14, 8.59], [10.02, 6.99, 5.57], [3.94, 6.05, 4.38]]}}, "density": {"method": "The volume that VASP's r²SCAN+rVV10 gave after the learned potential's quench.", "known_error": "It was 4% from the measured density (root mean square) in 45 oxide glasses and dense films.", "g_per_cm3": 2.92}, "thermal_conductivity": {"method": "Calculated by the harmonic theory of Allen and Feldman, in r²SCAN+rVV10 without spin, by our plane-wave PAW DFT code. That relaxed the cell's atoms again at its volume, to 0.003 eV/Å, and found its force constants by perturbation theory, at 500 eV and Γ. They were interpolated to 4×4×4 wavevectors, with the long-ranged forces of the Born charges. A mode's diffusivity sums its couplings to the others by the heat flux, and we gave that sum's delta function a Gaussian's standard deviation of 1.5 meV, which is four spacings of the lower half of the modes. The modes have Bose–Einstein statistics, and the structure is frozen at every temperature. Anharmonicity, the long free paths of sound waves, any electrons' heat and a film's interfaces are left out.", "known_error": "It usually reads low, and it failed its check on films. For about 55 bulk oxide glasses at room temperature, it gave a median 0.8 of the measured value, and 0.65 to 1.1 for eight in ten. About a quarter of those were measured as diffusivities, which we multiplied by our own heat capacities. For 19 oxide and nitride films the median was 0.8 too, but that range was 0.5 to 1.6, and it predicted the changes between one laboratory's films no better than assuming none. In–Zn and In–Ga–Zn oxides read 0.45 to 0.75, and no oxide of Hf or Zr could be checked. Other temperatures are nearly unchecked, and the cold values can be much lower still, as Si₃N₄'s was at 100 K.", "at_300_k_w_per_m_k": 1.06, "along_x_y_and_z_at_300_k_w_per_m_k": [1.03, 1.06, 1.09], "by_temperature_w_per_m_k": {"100 K": 0.469, "150 K": 0.694, "200 K": 0.855, "250 K": 0.972, "300 K": 1.06, "400 K": 1.17, "500 K": 1.24, "600 K": 1.29}}, "dielectric_response": {"method": "Perturbation theory in r²SCAN+rVV10 by our DFT code, on a shifted 2×2×2 mesh, with the ions' part from the harmonic modes at Γ. One soft mode can dominate that part in a cell.", "known_error": "These weren't themselves checked against measurements. In 356 oxide cells both constants were a median 2% above those of a method in VASP, whose static constant erred by about 25% against measured oxides. That one was 1.6 to 1.8 times too high for five of nine films with much La or Zr, and only 0.4 to 0.6 of the four highest measured constants, those of Nb₂O₅, SrTa₂O₆, LaLuO₃ and a bismuth borate.", "electronic_dielectric_constant": 3.39, "static_dielectric_constant": 10.2, "mean_born_charges_e": {"Ca": 2.4, "N": -2.31, "O": -2.0, "Si": 3.14}}, "run_times": ["r²SCAN+rVV10 relaxation, perturbation theory with a field and Allen–Feldman sums in our DFT code (101 atoms): 445 s on 16 vCPUs (AMD EPYC)."]}